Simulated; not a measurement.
{"formula": "Li3NpV2Se6", "space_group": "P-1", "property": "Mössbauer parameters", "of": {"nucleus": "237Np"}, "method": {"name": "r²SCAN", "program": "dft", "known_error": "In our tests its isomer shifts missed 6 measured ones by 6 mm/s on average, of a range of 92."}, "notes": ["The parameters are for atoms at rest. They are calculated with harder PAW data than usual. Velocities are for the γ ray of 59.54 keV. The coupling is eQVzz, for the ground level's tabulated quadrupole moment Q of +3886 mb (Stone, IAEA, INDC(NDS)-0833, 2021).", "The isomer shift is against NpAl₂, from the density at the nucleus by a straight line that is fitted to the measured shifts of 6 sites. So few sites, of which only one is in a metal, make the known error itself unsure. The one of Np(VI) was missed by 16 mm/s when it was left out of the fit. We haven't compared this nucleus's calculated couplings with measured ones.", "Spin–orbit coupling is left out, which can move the gradients at and beside Np. In our tests it moved some heavy elements' by next to nothing, and Bi's in Bi₂Se₃ by over half.", "The gradients are those of the magnetic state, whose order, uneven filling of the orbitals or slight distortion can give a site a gradient or an asymmetry that the structure's symmetry forbids.", "The remaining notes are on the crystal's structure and ground state.", "A partly filled 5f shell has several states in r²SCAN, and a calculation can end in one that is up to 0.1 eV per atom above the lowest, with another gap and another ranking of the magnetic orders. An order of the 5f electrons can distort a crystal far more here than it really does: in our tests it strained a cubic one by 3.5%.", "The ground state's moments on neptunium are the spins alone, without the orbital moments that spin–orbit coupling brings. The real moments on neptunium, and their order, may be quite different, or they may vanish.", "r²SCAN puts the filled 5f levels of neptunium too high and the empty ones too low, so the real gap may be much wider than r²SCAN's.", "r²SCAN can choose the wrong magnetic order, or give one to a crystal that really has none."], "caution": "The crystal's structure or ground state is in some doubt; see the notes after the results.", "values": {"sites": {"Np": {"isomer_shift_mm_per_s": 2, "quadrupole_coupling_mm_per_s": null}}}, "structure": {"cell": {"a": 6.578, "b": 6.579, "c": 6.815, "alpha": 71.11, "beta": 81.15, "gamma": 60.97}, "sites": [["Li", "1a", 0, 0, 0], ["Li", "2i", 0.3245, 0.3501, 0.0019], ["Np", "1g", 0, 0.5, 0.5], ["V", "2i", 0.3448, 0.8443, 0.4995], ["Se", "2i", 0.0027, 0.7754, 0.7364], ["Se", "2i", 0.3525, 0.0649, 0.7475], ["Se", "2i", 0.3546, 0.5809, 0.2656]], "relaxed_in": "r²SCAN", "starting_structure": "a calculated one from the Alexandria database"}, "ground_state": {"method": "r²SCAN", "program": "dft", "energy_above_hull_meV_per_atom": 0, "magnetic_order": "ferromagnetic", "kind_of_order_is_decided_in_this_method": false}, "notes_on_the_results": {"notes": ["At Np the calculation gives a quadrupole coupling eQVzz of +11.92 mm/s, from Vzz = +6.09 at 73° to its shortest bond (to Se) and η = 0.85, with Vzz in 10²¹ V/m².", "No quadrupole coupling is given as a value, since the f shell may be partly filled, and this calculation can't be relied on for which of its orbitals are filled.", "No hyperfine field is given, since at Np it usually comes mostly from the 5f electrons' orbital moment, which needs spin–orbit coupling.", "The remaining notes are on the crystal's structure and ground state.", "The crystal's relaxation began in space group C2/m with 12 atoms in the primitive cell, and didn't keep that symmetry.", "The magnetic order is undecided, since an order that lay near or below parallel spins in rougher runs has no final run on this structure."]}, "run_times": {"this_property": ["r²SCAN single point with electric field gradients (24 atoms, 96 k-points, spin-polarised, 800 eV cutoff): 31 min on 32 vCPUs (Intel Xeon)."]}}